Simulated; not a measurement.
{"formula": "K3NdSi2O7", "space_group": "P6_3/mcm", "property": "phonon spectrum", "method": {"name": "harmonic phonons by finite displacements in r²SCAN", "program": "Our DFT code for the forces and phonopy 4.13 for the interpolation, with our own scripts for the force constants and sums", "known_error": "In our tests of r²SCAN, 11 of 136 crystals with a measured structure had an imaginary mode, and in 7 crystals whose lowest mode was at 20i to 73i cm⁻¹, VASP's lay within 9 cm⁻¹ of it."}, "notes": ["The force constants are from frozen waves at 4 distinct wavevectors, on a superlattice that is at least 20 Å across.", "The LO–TO splitting is from Born charges and ε∞ found by perturbation theory in our DFT code with r²SCAN.", "The zone's boundary is listed only where a wave doubles the cell.", "A negative frequency is an imaginary one.", "Our tests of these vibrations against measurement had no crystal with a partly filled 4f shell in the core.", "The remaining notes are on the crystal's structure and ground state.", "Nd is calculated as trivalent, with its 4f electrons held in the core, so their moment and levels are left out. Its PAW file is pslibrary's, regenerated with an added f projector that was set by agreement with VASP.", "The gap in r²SCAN is usually too narrow, but the 4f levels that are left out, above all Pr's and Tb's, can really lie inside a wide gap, and make the real one narrower still."], "caution": "Some of these results are doubtful; see the notes after them.", "values": {"has_imaginary_modes": true, "most_imaginary_frequency_cm-1": -30, "most_imaginary_at": "Γ", "highest_frequency_cm-1": 1052, "optical_frequencies_at_gamma_cm-1": [-30, -21, -21, -12, 32, 54, 54, 57, 57, 61, 61, 75, 77, 77, 79, 79, 81, 81, 82, 84, 85, 85, 86, 87, 92, 92, 92, 93, 93, 95, 95, 95, 95, 96, 96, 96, 99, 99, 100, 100, 100, 102, 103, 103, 106, 107, 108, 108, 110, 110, 116, 121, 122, 124, 124, 127, 127, 127, 128, 128, 130, 130, 131, 131, 134, 135, 135, 135, 137, 137, 140, 140, 140, 140, 143, 147, 147, 150, 150, 153, 153, 158, 158, 160, 160, 160, 161, 163, 163, 164, 165, 165, 170, 170, 173, 173, 178, 178, 179, 179, 179, 185, 185, 188, 189, 191, 192, 199, 199, 208, 208, 221, 221, 221, 221, 223, 230, 230, 240, 240, 247, 260, 263, 276, 276, 285, 285, 286, 295, 297, 297, 298, 298, 306, 308, 308, 310, 310, 310, 342, 348, 352, 352, 354, 359, 359, 359, 414, 414, 417, 417, 431, 436, 437, 437, 437, 454, 457, 457, 485, 485, 487, 488, 488, 488, 494, 494, 495, 508, 508, 514, 514, 515, 518, 518, 519, 528, 528, 531, 532, 534, 534, 535, 671, 671, 675, 676, 676, 681, 867, 867, 870, 872, 872, 899, 928, 928, 930, 930, 930, 930, 932, 932, 933, 933, 934, 934, 936, 939, 939, 940, 940, 941, 942, 947, 947, 949, 949, 952, 962, 976, 976, 976, 976, 979, 989, 1011, 1038, 1041, 1048, 1052], "frequencies_at_zone_boundary_cm-1": {"M": [-19, -19, 39, 51, 55, 57, 60, 60, 62, 66, 66, 68, 71, 73, 74, 74, 75, 75, 77, 79, 80, 80, 83, 84, 84, 86, 87, 89, 90, 91, 91, 92, 92, 93, 94, 95, 98, 98, 99, 99, 100, 100, 101, 101, 102, 103, 103, 104, 105, 106, 107, 107, 112, 113, 114, 116, 116, 119, 123, 123, 123, 124, 124, 126, 127, 127, 127, 128, 130, 133, 134, 136, 136, 137, 138, 140, 140, 141, 142, 147, 147, 147, 150, 150, 153, 154, 154, 156, 161, 162, 163, 166, 166, 169, 171, 175, 175, 176, 177, 178, 178, 178, 182, 184, 185, 185, 185, 186, 188, 200, 204, 206, 207, 215, 220, 221, 224, 229, 229, 231, 237, 240, 241, 250, 267, 276, 277, 280, 286, 286, 287, 292, 302, 302, 304, 304, 307, 307, 308, 315, 318, 320, 322, 326, 344, 353, 360, 360, 362, 366, 408, 413, 413, 416, 435, 436, 437, 438, 440, 455, 458, 458, 484, 487, 487, 488, 488, 492, 492, 494, 496, 502, 506, 513, 515, 518, 519, 521, 521, 523, 527, 527, 532, 533, 536, 537, 671, 672, 673, 676, 677, 683, 866, 869, 872, 873, 874, 879, 930, 930, 930, 931, 931, 931, 932, 932, 933, 933, 938, 938, 939, 939, 939, 941, 941, 944, 944, 945, 949, 952, 953, 955, 975, 976, 977, 979, 979, 988, 1013, 1037, 1039, 1040, 1048, 1051], "A": [-15, -15, 12, 12, 12, 12, 40, 40, 40, 40, 73, 73, 73, 73, 73, 73, 74, 74, 81, 81, 81, 81, 86, 86, 88, 88, 91, 91, 91, 91, 93, 93, 94, 94, 94, 94, 96, 96, 96, 96, 103, 103, 104, 104, 104, 104, 107, 107, 110, 110, 110, 110, 117, 117, 117, 117, 117, 117, 120, 120, 122, 122, 122, 122, 130, 130, 130, 130, 138, 138, 139, 139, 139, 139, 140, 140, 145, 145, 145, 145, 147, 147, 153, 153, 153, 153, 155, 155, 157, 157, 166, 166, 166, 166, 166, 166, 173, 173, 173, 173, 185, 185, 188, 188, 191, 191, 191, 191, 192, 192, 204, 204, 204, 204, 220, 220, 220, 220, 235, 235, 235, 235, 255, 255, 266, 266, 279, 279, 279, 279, 296, 296, 297, 297, 297, 297, 304, 304, 311, 311, 311, 311, 349, 349, 354, 354, 355, 355, 355, 355, 414, 414, 414, 414, 433, 433, 448, 448, 448, 448, 451, 451, 488, 488, 488, 488, 491, 491, 499, 499, 499, 499, 516, 516, 516, 516, 517, 517, 529, 529, 531, 531, 531, 531, 533, 533, 674, 674, 674, 674, 678, 678, 869, 869, 869, 869, 895, 895, 928, 928, 928, 928, 931, 931, 931, 931, 933, 933, 933, 933, 939, 939, 940, 940, 940, 940, 948, 948, 948, 948, 956, 956, 976, 976, 976, 976, 976, 976, 1020, 1020, 1042, 1042, 1047, 1047], "L": [15, 15, 44, 44, 48, 48, 58, 58, 65, 65, 67, 67, 70, 70, 71, 71, 73, 73, 76, 76, 80, 80, 82, 82, 83, 83, 84, 84, 87, 87, 91, 91, 94, 94, 96, 96, 99, 99, 99, 99, 102, 102, 104, 104, 106, 106, 107, 107, 108, 108, 110, 110, 113, 113, 114, 114, 119, 119, 122, 122, 123, 123, 127, 127, 128, 128, 130, 130, 132, 132, 135, 135, 137, 137, 139, 139, 140, 140, 142, 142, 143, 143, 148, 148, 156, 156, 159, 159, 162, 162, 162, 162, 170, 170, 171, 171, 174, 174, 177, 177, 177, 177, 180, 180, 183, 183, 192, 192, 195, 195, 201, 201, 211, 211, 217, 217, 224, 224, 235, 235, 237, 237, 250, 250, 269, 269, 279, 279, 284, 284, 296, 296, 296, 296, 302, 302, 305, 305, 314, 314, 321, 321, 326, 326, 349, 349, 358, 358, 363, 363, 410, 410, 413, 413, 433, 433, 447, 447, 450, 450, 452, 452, 487, 487, 490, 490, 492, 492, 493, 493, 498, 498, 511, 511, 516, 516, 519, 519, 522, 522, 523, 523, 533, 533, 537, 537, 674, 674, 674, 674, 677, 677, 870, 870, 872, 872, 874, 874, 930, 930, 930, 930, 930, 930, 932, 932, 933, 933, 937, 937, 938, 938, 940, 940, 942, 942, 947, 947, 949, 949, 953, 953, 977, 977, 978, 978, 982, 982, 1027, 1027, 1042, 1042, 1045, 1045]}, "dispersion_cm-1": {"(ζ, 0, 0)": {"ζ = 0": [-30, -21, -21, -12, 0, 0, 0, 32, 54, 54, 57, 57, 61, 61, 75, 77, 77, 79, 79, 81, 82, 84, 84, 85, 85, "…", 1033, 1038, 1041, 1048, 1052], "ζ = 1/4*": [-21, 15, 25, 32, 34, 36, 51, 58, 59, 61, 62, 63, 67, 67, 73, "…", 1036, 1037, 1041, 1048, 1052], "ζ = 1/2": [-19, -19, 39, 51, 55, 57, 60, 60, 62, 66, 66, 68, 71, 73, 74, 74, "…", 1037, 1039, 1040, 1047, 1051]}, "(ζ, ζ, 0)": {"ζ = 0": [-30, -21, -21, -12, 0, 0, 0, 32, 54, 54, 57, 57, 61, 61, 75, 77, 77, 79, 79, 81, 82, 84, 84, 85, 85, "…", 1033, 1038, 1041, 1048, 1052], "ζ = 1/3*": [-44, 24, 27, 27, 31, 60, 60, 63, 63, 66, 71, 71, 74, 75, 76, 76, 76, 76, 78, 78, 79, 79, "…", 987, 1012, 1038, 1038, 1040, 1049, 1049], "ζ = 1/2": [-19, -19, 39, 51, 55, 57, 60, 60, 62, 66, 66, 68, 71, 73, 74, 74, "…", 1037, 1039, 1040, 1047, 1051]}, "(0, 0, ζ)": {"ζ = 0": [-30, -21, -21, -12, 0, 0, 0, 32, 54, 54, 57, 57, 61, 61, 75, 77, 77, 79, 79, 81, 81, 84, 84, 85, 85, "…", 1024, 1038, 1041, 1048, 1052], "ζ = 1/4*": [-26, -18, -18, 16, 20, 20, 37, 37, 39, 46, 53, 53, 70, 70, 75, 75, 78, 80, 80, 81, 81, 82, 84, "…", 1024, 1039, 1043, 1047, 1051], "ζ = 1/2": [-15, -15, 12, 12, 12, 12, 40, 40, 40, 40, 73, 73, 73, 73, 73, 73, 74, 74, 81, 81, 81, 81, 86, 86, 88, 88, 91, 91, 91, 91, 93, 93, 94, 94, 94, 94, 96, 96, 96, 96, 103, 103, 104, 104, 104, 104, "…", 956, 956, 976, 976, 976, 976, 976, 976, 1020, 1020, 1042, 1042, 1047, 1047]}}, "density_of_states": {"bin_width_cm-1": 100, "percent_of_modes": [17, 30, 10, 7, 9, 6, 3, 0, 3, 13, 3], "percent_imaginary": 0.5}, "mean_frequency_cm-1": null, "zero_point_energy_meV_per_atom": null, "vibrational_entropy_J_per_K_mol_atoms": null, "isochoric_heat_capacity_J_per_K_mol_atoms": null}, "structure": {"cell": {"a": 10.074, "c": 14.613}, "sites": [["K", "2b", 0, 0, 0], ["K", "4c", "1/3", "2/3", 0.25], ["K", "12k", 0.33, 0, 0.088], ["Nd", "2a", 0, 0, 0.25], ["Nd", "4d", "1/3", "2/3", 0], ["Si", "12k", 0.3398, 0, 0.6438], ["O", "6g", 0.6, 0, 0.25], ["O", "12k", 0.1789, 0, 0.6441], ["O", "24l", 0.1525, 0.4739, 0.5946]], "relaxed_in": "r²SCAN", "starting_structure": "a calculated one from the Materials Project"}, "ground_state": {"method": "r²SCAN", "program": "our DFT code", "energy_above_hull_meV_per_atom": 0, "magnetic_order_without_4f_moments": "none"}, "notes_on_the_results": {"notes": ["There are imaginary modes at 3 of the 4 wavevectors that were calculated. The lowest calculated mode is 30i cm⁻¹ at Γ. It has 83% of its kinetic energy on O and 10% on K, and moves the atoms mostly perpendicular to c. O moves furthest. So the crystal would distort at 0 K, unless zero-point motion prevents it. Heat can make such a structure stable, which harmonic phonons can't show. The interpolation between the waves goes down to 44i cm⁻¹, which may be its own error.", "The optical frequencies at Γ are without the shift of the longitudinal modes, which takes none above the highest.", "The sums over the modes don't count as values, since they need every mode to be real. With every imaginary mode, which is 0.5% of all, taken as a real one of the same size, the sums over the zone give a mean frequency of 366 cm⁻¹, a zero-point energy of 68.0 meV per atom, and at 298 K an entropy of 24.6 and a heat capacity of 18.8 J/(K·mol of atoms). The lowest gap in the spectrum runs from 366 to 408 cm⁻¹.", "The dispersion's lines are in the reciprocal axes of the conventional cell, and run from Γ up to the wave that doubles the primitive cell. A point with * is interpolated, which is least sure for the lowest branches, and can make a real mode imaginary. At ζ = 0 the longitudinal modes have their shift for that direction. A mode with * that lies below the lowest calculated one may be the interpolation's own error. Here the interpolation may well make the lowest modes too soft. Only the lowest and the highest modes are listed, and … stands for the rest.", "The remaining notes are on the crystal's structure and ground state.", "Learned potentials relaxed some other structures of this formula and put them higher, and DFT didn't calculate them, so one may still be lower."]}, "run_times": {"this_property": ["Our DFT code, r²SCAN single point, 107 runs: from 32 s (78 atoms, 24 k-points) to 10 min (156 atoms, 12 k-points) on 16 vCPUs, summing to 7.1 h.", "Our DFT code, r²SCAN DFPT permittivity and Born charges with their ground state (78 atoms, 18 k-points): 22 min on 16 vCPUs (Intel Xeon).", "phonopy, phonon spectrum and thermal properties from given force constants (78 atoms): 20 s on 4 vCPUs (AMD EPYC).", "phonopy, phonon density of states from given force constants (78 atoms): 6 s on 4 vCPUs (AMD EPYC).", "phonopy, phonon dispersion from given force constants (78 atoms): 3 s on 4 vCPUs (AMD EPYC).", "Together these used 119 vCPU-hours."]}}